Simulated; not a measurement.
{"formula": "Ba2NBr", "space_group": "R-3m", "property": "refractive index and optical absorption", "method": {"name": "r²SCAN+rVV10 by independent particles, moved to HSE06's gap, without excitons, local fields, phonons or spin–orbit coupling", "program": "dft", "known_error": "In our tests on 54 crystals with direct gaps over 1.2 eV, it missed the refractive index measured below the gap by 3% on average, while Abbe numbers were about a quarter too high, and absorption near the edge was often only half the measured."}, "notes": ["The onsets share the error of HSE06's gap. In our tests on 150 semiconductors to which it gave 1 to 4 eV, HSE06 missed the measured gap by 0.3 eV on average, and was up to about 1 eV too narrow in ionic ones.", "Coordinates of k are in the reciprocal axes of the conventional cell.", "The remaining notes are on the crystal's structure and ground state.", "A real form can lie above another if it is made at high pressure or temperature. DFT can also misrank two forms, as r²SCAN puts rutile above anatase, and hcp Co above bcc.", "The gap in r²SCAN+rVV10 is typically 20 to 30% too narrow, by our tests."], "caution": "Some of these results are doubtful; see the notes after them.", "values": {"refractive_index_at_long_wavelengths": 2.21, "electronic_permittivity": 4.88, "refractive_index_at_589_nm": 2.39, "birefringence_at_long_wavelengths": 0.006, "birefringence_at_589_nm": 0.006, "abbe_number": null, "onset_of_direct_absorption_at_1_per_μm_eV": 2.41, "onset_above_band_gap_eV": 0.5, "onset_of_direct_absorption_at_10_per_μm_eV": 2.97, "direct_absorption_at_589_nm_per_μm": 0.17, "efficiency_of_an_ideal_solar_cell_0.5_μm_thick_by_direct_absorption_percent": 12.9}, "structure": {"cell": {"a": 4.11, "c": 23.607}, "sites": [["Ba", "6c", 0, 0, 0.2714], ["N", "3a", 0, 0, 0], ["Br", "3b", 0, 0, 0.5]], "relaxed_in": "r²SCAN+rVV10", "starting_structure": "a calculated one from the Materials Project"}, "ground_state": {"method": "r²SCAN+rVV10", "program": "dft", "energy_above_hull_meV_per_atom": 7, "magnetic_order": "none"}, "notes_on_the_results": {"notes": ["Every transition is moved up by 0.70 eV, which makes the least direct gap 1.91 eV, as in HSE06. That is also its band gap.", "The transition across r²SCAN+rVV10's least direct gap, at the zone-boundary point k = (0, 0.5, 1), is weak: its Kane energy 2|p|²/m is 0.01 eV, as a mean over polarisations. No transition at that point up to 3.0 eV higher has a mean Kane energy of 1 eV.", "Direct absorption that is under 1 per μm, but can still matter in a thick piece, begins at the least direct gap of 1.91 eV.", "Some polarisation reaches 1 per μm at 2.33 eV, and at 2.62 eV all of them do, a spread of 0.29 eV. By axis, it is first reached at 2.33 eV across c and 2.62 eV along c.", "Up to 9 eV, the mean ε₂, smoothed, has peaks of 3.0 at 3.5 eV, 5.7 at 4.9 eV, 4.1 at 5.9 eV and 4.8 at 7.5 eV.", "Light of 589 nm lies above the direct gap, so the index there is the real part of a complex one, which we haven't tested and which can change fast with the wavelength. The mean index rises by 0.2017 from 656 to 486 nm, for an Abbe number of 6.9, which doesn't count, since the crystal absorbs at or near those wavelengths.", "Sunlight (AM1.5G) offers 16.7 mA/cm² above the band gap of 1.91 eV, of which a film 500 nm thick on a mirror, with no reflection at its front, absorbs 8.8. With only the radiative loss of a perfect absorber with that gap, a film's efficiency would be 12.9%.", "The remaining notes are on the crystal's structure and ground state.", "The crystal lies 7 meV per atom above another structure of this formula, one from our own calculations in space group P-3m1."]}, "run_times": {"this_property": ["HSE06 single point with band energies (4 atoms, 196 k-points, bands at 2 k-points): 10 s on 16 vCPUs (AMD EPYC).", "r²SCAN+rVV10 single point with independent-particle optics, 2 runs (4 atoms, 196 k-points): 7 s (1 k-point for the optics, 18 empty bands) and 1.7 min (32 empty bands) on 4 vCPUs (AMD EPYC).", "Together these used 9.9 vCPU-minutes."]}}